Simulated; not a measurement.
{"formula": "TlZnCrF6", "space_group": "P312", "property": "electric field gradients and quadrupole couplings", "method": {"name": "r²SCAN+U (U = 1 eV on Cr)", "program": "dft", "known_error": "In our tests on 74 crystals, none a known magnet or with a U, 83 quadrupole couplings lay typically 10% from the measured ones, but small ones can be far off, and in four salts with nearly degenerate d orbitals Fe's Mössbauer splittings were mostly 1.6 to 3 times too large."}, "notes": ["The gradients are for atoms at rest. Vzz is the tensor's principal value of largest size. A coupling is the size of eQVzz/h, for the isotope's tabulated quadrupole moment Q (Stone, IAEA, INDC(NDS)-0833, 2021).", "Spin–orbit coupling is left out, which can move the gradients at and beside Tl. In our tests it moved some heavy elements' by next to nothing, and Bi's in Bi₂Se₃ by over half.", "We haven't compared a gradient at Tl with measurement, so the known error doesn't cover it.", "The gradients are those of the magnetic state, whose order, uneven filling of the orbitals or slight distortion can give a site a gradient or an asymmetry that the structure's symmetry forbids. Where it makes a site's atoms differ, the largest is given. An NQR line leaves out the hyperfine field of that order, which would split it.", "The remaining notes are on the crystal's structure and ground state.", "In our tests on five chlorides and bromides, the gap in r²SCAN with a U was up to 1.5 eV too narrow. We have tested no fluoride, whose gap may be several eV too narrow.", "r²SCAN+U can choose the wrong magnetic order, or give one to a crystal that really has none."], "caution": "Some of these results are doubtful; see the notes after them.", "values": {"sites": {"Tl": {"Vzz_1e21_V_per_m2": -8.06, "asymmetry": 0.0}, "Zn": {"Vzz_1e21_V_per_m2": 1.86, "asymmetry": 0.0, "Vzz_axis": "along c", "isotope": "67Zn", "quadrupole_coupling_size_MHz": 5.48, "highest_NQR_line_MHz": 1.64}, "Cr": {"Vzz_1e21_V_per_m2": 0.55, "asymmetry": 0.0, "isotope": "53Cr", "quadrupole_coupling_size_MHz": 2.01, "highest_NQR_line_MHz": 1.0}, "F": {"Vzz_1e21_V_per_m2": -6.97, "asymmetry": 0.9}}}, "structure": {"cell": {"a": 5.283, "c": 6.056}, "sites": [["Tl", "1a", 0, 0, 0], ["Zn", "1d", "1/3", "2/3", 0.5], ["Cr", "1f", "2/3", "1/3", 0.5], ["F", "6l", 0.3824, 0.0167, 0.3232]], "relaxed_in": "r²SCAN+U (U = 1 eV on Cr)", "starting_structure": "a calculated one from the Alexandria database"}, "ground_state": {"method": "r²SCAN+U", "program": "dft", "energy_above_hull_meV_per_atom": 20, "magnetic_order": "ferromagnetic", "kind_of_order_is_decided_in_this_method": false}, "notes_on_the_results": {"notes": ["Where the asymmetry is near 1, Vzz's sign and axis say little.", "The remaining notes are on the crystal's structure and ground state.", "The magnetic order is undecided, since the lowest states are too close to rank with confidence.", "The gap depends on the order: in r²SCAN+U and on the same k-points, another state, with opposed spins and no net moment, has a gap that is 0.27 eV wider."]}, "run_times": {"this_property": ["r²SCAN+U single point with electric field gradients (9 atoms, 288 k-points, spin-polarised): 70 s on 4 vCPUs (Intel Xeon)."]}}